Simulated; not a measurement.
{"material": "GaN with Zn on 16.7% of the cation sites and Ta on 8.33% of the cation sites, stress-free", "series": ["GaN with 8 X on cation sites and 4 Ta on cation sites, in a cell of 48 formula units, stress-free: the element X changes", "GaN with 8 Zn on cation sites and 4 X on cation sites, in a cell of 48 formula units, stress-free: the element X changes", "GaN with 2n Zn on cation sites and n Ta on cation sites, in a cell of 48 formula units, stress-free: the number n changes"], "method": "Plane-wave PAW DFT in our DFT code, with static nuclei, in a neutral periodic cell of 48 formula units, Ga36Zn8Ta4N48. Structures were searched with the learned potential PET-MAD, which also proposed the steps, and relaxed on r²SCAN+rVV10's forces at the k-point (¼, ¼, ¼). Values in r²SCAN, PBEsol and LDA are each relaxed again in that functional, on its own lattice, and HSE06's are single points on the r²SCAN+rVV10 structures. Energies, gaps and charges are taken on four k-points that include Γ, after a search for lower electronic states, which also tries spin in the main method, and in the others if the gap is narrow. A gap is between the last filled and the first empty level there, a defect's included. The smooth cutoff is centred at 570 eV, or 510 eV in HSE06. The cell's size and c/a are free, and it keeps its hexagonal shape. The cations are in one fixed quasi-random arrangement. Coordinations are Hoppe's effective ones, with their weighted bond lengths. The dopants' and vacancies' sites aren't searched again in the reversed state, so it can differ in energy. Uniform reversal is a climbing elastic band on which the columns of atoms along c are held in step. The atoms are otherwise free. A barrier is its top over the starting state. That top wasn't tested for a second unstable direction, so a lower way may lie beside it. The polarisation is half the charge that a reversal moves along c, by Berry phases. Those phases, and the images' and the reversed state's energies, are at (¼, ¼, ¼). The steepest slope is the field along c at which the band's own path would run downhill throughout. Nothing is relaxed in a field, so it only estimates the intrinsic coercive field. Real films switch by nuclei and moving walls, at lower fields. The free path holds no atoms, and its barrier depends on the cell's size. It was searched with PET-MAD, on which its way between the saddles rests. The other methods have only the saddle that is highest in the main one.", "known_errors": ["The checks against measurements give mean differences, for r²SCAN+rVV10 unless another method is named. Our marks were set beforehand. A value's is in brackets, and changes between compositions or stresses have to be within 50% of their size, with 80% going the right way.", "The polarisation, against the remanent one of AlScN, AlBN, AlYN, AlGdN, GaScN and ZnMgO films: 7% off on 15 values (mark 10%); the changes are 37% off; 6 of 6 go the right way. This met our marks.", "The steepest slope of a uniform reversal's energy against its polarisation, in stress-free cells, against alloy films' coercive fields: 4.0 times as large on 9 values (mark 50%). This missed our marks. In clamped AlScN it's 6 times. Films switch by nuclei and moving walls.", "That slope's relative changes, against those of coercive fields: the changes are 39% off; 12 of 14 go the right way. This met our marks.", "Barriers have no measured values. Other dopants weren't checked, nor the effects of vacancies.", "VASP's r²SCAN+rVV10 differs by 1% on 6 barriers (of 228 meV per formula unit on average).", "In undoped crystals, on 24 barriers (of 409 meV per formula unit on average), the differences from the RPA are 3% for r²SCAN+rVV10, 4% for r²SCAN, 8% for PBEsol, 4% for LDA and 2% for HSE06.", "The free path is searched twice, the second time harder, and the lower sound one is kept. ", "Our DFT code warns that the Berry phases' mesh is coarse, but 2×2×4 k-points changed 7 polarisations by 0.2% at most.", "Another quasi-random arrangement of the dopants changed 12 uniform barriers by 4% on average, and 19 meV per formula unit at most."], "starting_state": {"r²SCAN+rVV10": {"a_A": 3.214, "c_A": 5.204, "c_over_a": 1.619, "mean_u": 0.3772, "least_and_most_buckling_of_a_column_A": [0.56, 0.7], "volume_per_cation_site_A3": 23.28, "by_element": {"Ga": {"coordination": 3.9, "bond_A": 1.945, "bader_charge_e": 1.66}, "Zn": {"coordination": 3.9, "bond_A": 2.021, "bader_charge_e": 1.12}, "Ta": {"coordination": 4.0, "bond_A": 1.946, "bader_charge_e": 2.5}, "N": {"coordination": 3.9, "bond_A": 1.958, "bader_charge_e": -1.64}}}, "gap_eV": {"r²SCAN+rVV10": 1.67, "HSE06": 2.59}}, "uniform_reversal": {"by the layered hexagonal structure": {"motion": "Each buckled layer flattens, and buckles the other way.", "barrier_meV_per_formula_unit": {"r²SCAN+rVV10": 372.1, "r²SCAN": 380.4, "PBEsol": 352.2, "LDA": 364.0, "HSE06": 375.1}, "polarisation_uC_per_cm2": {"r²SCAN+rVV10": 131.4, "r²SCAN": 130.8, "PBEsol": 131.2, "LDA": 133.9}, "steepest_slope_as_a_field_there_and_back_MV_per_cm": {"r²SCAN+rVV10": [34.1, 33.0], "r²SCAN": [33.6, 33.4], "PBEsol": [31.9, 30.9], "LDA": [33.6, 32.4]}, "reversed_state's_energy_meV_per_formula_unit": {"r²SCAN+rVV10": 1.5, "r²SCAN": 1.5, "PBEsol": 1.2, "LDA": 1.2}, "r²SCAN+rVV10": {"anions'_mean_travel_against_the_cations_A": 1.277, "effective_charge_of_an_anion_over_that_travel_e": -2.99, "images": {"charge_switched_uC_per_cm2": [0.0, 6.4, 16.6, 33.1, 56.5, 90.5, 130.2, 171.1, 205.5, 229.7, 246.1, 256.4, 262.9], "energy_meV_per_formula_unit": [0.0, 19.2, 69.9, 145.8, 235.4, 330.5, 371.9, 329.0, 233.6, 143.2, 69.0, 19.8, 1.5], "largest_force_left_eV_per_A": 0.07}}, "top": {"r²SCAN+rVV10": {"a_A": 3.348, "c_A": 4.656, "c_over_a": 1.391, "mean_u": 0.4991, "least_and_most_buckling_of_a_column_A": [0.0, 0.01], "volume_per_cation_site_A3": 22.6, "by_element": {"Ga": {"coordination": 3.7, "bond_A": 1.957, "bader_charge_e": 1.7}, "Zn": {"coordination": 3.7, "bond_A": 2.021, "bader_charge_e": 1.15}, "Ta": {"coordination": 4.0, "bond_A": 1.983, "bader_charge_e": 2.55}, "N": {"coordination": 3.7, "bond_A": 1.97, "bader_charge_e": -1.68}}}, "gap_eV": {"r²SCAN+rVV10": 1.64, "HSE06": 2.39}}}}, "lowest_free_path_found": {"search": "PET-MAD relaxed 10 paths, towards 1 reversed state. The one that was kept, by its r²SCAN+rVV10 top, began as the route by the layered hexagonal structure, taken by single columns. It has 17 high summits in PET-MAD, of which r²SCAN+rVV10 refined 1.", "barrier_meV_per_formula_unit": {"r²SCAN+rVV10": 111.1, "r²SCAN": 104.9, "PBEsol": 104.2, "LDA": 111.6, "HSE06": 100.9}, "r²SCAN+rVV10": {"barrier_eV_per_cell": 5.33, "barrier_over_the_lowest_uniform_one": 0.3, "columns_at_the_top": {"under a fifth of the way": 7, "on their way": 1, "over four fifths of the way": 16}}, "top": {"r²SCAN+rVV10": {"a_A": 3.23, "c_A": 5.278, "c_over_a": 1.634, "mean_u": 0.5458, "least_and_most_buckling_of_a_column_A": [-0.72, 0.73], "volume_per_cation_site_A3": 23.84, "by_element": {"Ga": {"coordination": 3.9, "bond_A": 1.942, "bader_charge_e": 1.67}, "Zn": {"coordination": 3.8, "bond_A": 2.015, "bader_charge_e": 1.12}, "Ta": {"coordination": 4.0, "bond_A": 1.946, "bader_charge_e": 2.5}, "N": {"coordination": 3.9, "bond_A": 1.955, "bader_charge_e": -1.65}}}, "gap_eV": {"r²SCAN+rVV10": 1.75, "HSE06": 2.62}}}, "changes": {"from": "GaN, stress-free", "the barrier to uniform reversal by the layered hexagonal structure, in meV per formula unit": {"r²SCAN+rVV10": -118.1, "r²SCAN": -115.0, "PBEsol": -115.9, "LDA": -123.0, "HSE06": -114.6, "methods_agree_on_the_sign": "yes"}, "the barrier on the lowest free path found, in meV per formula unit": {"r²SCAN+rVV10": -15.1, "r²SCAN": -15.1, "PBEsol": -14.3, "LDA": -15.0, "HSE06": -15.5, "methods_agree_on_the_sign": "yes"}, "the polarisation that reverses by the layered hexagonal structure, in μC/cm²": {"r²SCAN+rVV10": -2.8, "r²SCAN": -2.7, "PBEsol": -2.5, "LDA": -2.7, "methods_agree_on_the_sign": "yes"}}, "r²SCAN+rVV10_structure_at_the_top_by_the_layered_hexagonal_structure": {"cell_A": [[10.045, 0.0, 0.0], [0.0, 11.599, 0.0], [0.0, 0.0, 9.312]], "fractional_positions": {"Ga": "0.0001 0.0029 0.9686; 0.1630 0.2522 0.9774; 0.9975 0.1650 0.2210; 0.1628 0.4139 0.2310; 0.9996 0.9990 0.4702; 0.1639 0.2472 0.4605; 0.9944 0.1678 0.7173; 0.1570 0.4148 0.7077; 0.9973 0.4959 0.9761; 0.0023 0.6640 0.2085; 0.1672 0.9230 0.2076; 0.9945 0.5001 0.4627; 0.1569 0.7564 0.4717; 0.9975 0.6620 0.7305; 0.1647 0.9205 0.7313; 0.3343 0.1655 0.2134; 0.5030 0.4114 0.2202; 0.5035 0.2474 0.4615; 0.3323 0.4946 0.9690; 0.5023 0.7521 0.9618; 0.5008 0.9262 0.2105; 0.5063 0.7586 0.4774; 0.5054 0.9227 0.7280; 0.8331 0.2518 0.9761; 0.6667 0.1629 0.2044; 0.6688 0.0015 0.4691; 0.8290 0.2491 0.4626; 0.6713 0.1656 0.7341; 0.8351 0.4143 0.7186; 0.6655 0.4976 0.9547; 0.8369 0.7520 0.9602; 0.8349 0.9199 0.2127; 0.6661 0.4960 0.4846; 0.8387 0.7539 0.4795; 0.6730 0.6663 0.7198; 0.8331 0.9215 0.7268", "Zn": "0.1624 0.7522 0.9681; 0.3330 0.0011 0.9743; 0.5018 0.2533 0.9774; 0.3327 0.9999 0.4638; 0.5006 0.4121 0.7195; 0.3352 0.4888 0.4728; 0.6696 0.9996 0.9697; 0.8352 0.4125 0.2204", "Ta": "0.3344 0.1667 0.7243; 0.3302 0.6662 0.2268; 0.3314 0.6636 0.7133; 0.6726 0.6647 0.2200", "N": "0.0018 0.0000 0.2178; 0.1677 0.2479 0.2195; 0.9980 0.1655 0.4673; 0.1587 0.4139 0.4681; 0.9981 0.0023 0.7200; 0.1613 0.2509 0.7174; 0.9992 0.1693 0.9700; 0.1654 0.4173 0.9696; 0.0039 0.5016 0.2195; 0.1667 0.7522 0.2248; 0.9988 0.6663 0.4686; 0.1612 0.9158 0.4767; 0.9990 0.5008 0.7183; 0.1654 0.7468 0.7142; 0.9951 0.6618 0.9695; 0.1611 0.9185 0.9612; 0.3329 0.0017 0.2177; 0.4985 0.2439 0.2271; 0.3309 0.1740 0.4850; 0.5067 0.4152 0.4470; 0.3354 0.9989 0.7187; 0.5035 0.2448 0.7094; 0.3269 0.1741 0.9514; 0.5001 0.4244 0.9921; 0.3276 0.5019 0.2174; 0.4986 0.7522 0.2199; 0.3350 0.6730 0.4703; 0.5048 0.9163 0.4733; 0.3250 0.4996 0.7234; 0.5046 0.7469 0.7190; 0.3384 0.6644 0.9688; 0.5016 0.9114 0.9644; 0.6679 0.9979 0.2313; 0.8325 0.2446 0.2205; 0.6674 0.1661 0.4699; 0.8314 0.4169 0.4828; 0.6702 0.0005 0.7067; 0.8331 0.2498 0.7170; 0.6712 0.1689 0.9681; 0.8311 0.4173 0.9554; 0.6690 0.5038 0.2187; 0.8393 0.7483 0.2194; 0.6680 0.6679 0.4570; 0.8355 0.9153 0.4641; 0.6672 0.5049 0.7201; 0.8339 0.7516 0.7201; 0.6678 0.6683 0.9824; 0.8397 0.9133 0.9745"}}, "run_times": ["one route's r²SCAN+rVV10 relaxations and elastic bands in our DFT code, with starts and steps from PET-MAD (96 atoms): 2,007 s on 8 vCPUs (Intel Xeon).", "a search for paths with PET-MAD, and its r²SCAN+rVV10 saddles in our DFT code, 2 runs (96 atoms): 2,826 to 5,247 s each on 16 vCPUs (AMD EPYC, Intel Xeon).", "r²SCAN+rVV10 single points in our DFT code, with a search for lower electronic states and Bader charges (96 atoms): 2,082 s on 8 vCPUs (Intel Xeon).", "the phases, bands and saddle relaxed again in r²SCAN, in our DFT code, with steps from PET-MAD (96 atoms): 1,177 s on 8 vCPUs (Intel Xeon).", "r²SCAN single points in our DFT code, with a search for lower electronic states (96 atoms): 1,201 s on 8 vCPUs (Intel Xeon).", "the phases, bands and saddle relaxed again in PBEsol, in our DFT code, with steps from PET-MAD (96 atoms): 816 s on 8 vCPUs (Intel Xeon).", "PBEsol single points in our DFT code, with a search for lower electronic states (96 atoms): 224 s on 8 vCPUs (Intel Xeon).", "the phases, bands and saddle relaxed again in LDA, in our DFT code, with steps from PET-MAD (96 atoms): 1,338 s on 8 vCPUs (Intel Xeon).", "LDA single points in our DFT code, with a search for lower electronic states (96 atoms): 105 s on 8 vCPUs (AMD EPYC).", "HSE06 single points in our DFT code, with a search for lower electronic states (96 atoms): 69 s on one H100.", "r²SCAN+rVV10 single points in our DFT code, with a search for lower electronic states and Berry phases (96 atoms): 584 s on 8 vCPUs (AMD EPYC).", "r²SCAN single points in our DFT code, with a search for lower electronic states and Berry phases (96 atoms): 1,277 s on 8 vCPUs (Intel Xeon).", "PBEsol single points in our DFT code, with a search for lower electronic states and Berry phases (96 atoms): 254 s on 8 vCPUs (Intel Xeon).", "LDA single points in our DFT code, with a search for lower electronic states and Berry phases (96 atoms): 156 s on 8 vCPUs (AMD EPYC)."]}